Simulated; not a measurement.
{"formula": "Ce2AcPt4", "space_group": "Immm", "property": "relaxed structure and formation energy", "method": {"name": "r²SCAN", "program": "our DFT code", "known_error": "On alloys and other crystals with few anions or none in our tests, it missed measured formation enthalpies by 0.05 eV per atom and volumes by 1.5% on average."}, "notes": ["A learned potential took the relaxation's first steps, and DFT finished it. No distortion of lower symmetry was looked for, except any that an order of spins or orbitals brings, so the crystal may be unstable against one.", "The values with spin–orbit coupling rest on a further run, with no atom moved and the spins started along c. All the others leave it out. In our tests on six compounds, our DFT code and VASP differed by 0.01 eV per atom on average in the coupling's effect on the formation energy.", "The hull is built from a list of measured and predicted phases of these elements, in the same method. Most of those were relaxed by a learned potential and then loosely by DFT, which in a few left the potential's cell as it was.", "In our tests the cohesive energies of 22 transition metals missed by 0.4 eV per atom on average, and a compound carries its elements' errors in proportion.", "The states at the Fermi level are averaged over about 0.1 eV.", "A label such as Pt1 counts that element's sites, in the structure's order.", "The formation energy is relative to fcc Ce, fcc Ac and fcc Pt.", "Our list of phases has no other structure of this formula, so none was compared.", "r²SCAN leaves the 4f electron of trivalent Ce at the Fermi level, which can make an insulator a metal. A partly filled 4f shell has several states in r²SCAN, and a calculation can end in one that is up to 0.1 eV per atom above the lowest.", "Actinium has no stable isotope, so this crystal is radioactive.", "r²SCAN can give a metal moments that are too large, or that the real one lacks, and can choose the wrong order.", "The moment on Ce is the spin alone, without the orbital moment, which opposes the spin and is usually larger."], "caution": "Some of these results are doubtful; see the notes after them.", "structure": {"cell": {"a": 4.008, "b": 4.289, "c": 19.654}, "sites": [["Ce", "4i", 0, 0, 0.3149], ["Ac", "2b", 0, 0.5, 0.5], ["Pt", "4i", 0, 0, 0.1633], ["Pt", "4j", 0.5, 0, 0.4311]], "relaxed_in": "r²SCAN", "before_relaxation": {"source": "a calculated one from the Alexandria database", "space_group": "Immm", "cell": {"a": 3.986, "b": 4.299, "c": 19.544}, "sites": [["Ce", "4i", 0, 0, 0.3166], ["Ac", "2b", 0, 0.5, 0.5], ["Pt", "4i", 0, 0, 0.1671], ["Pt", "4j", 0.5, 0, 0.4299]]}}, "values": {"formation_energy_eV_per_atom": -1.206, "energy_above_hull_meV_per_atom": 0, "cohesive_energy_eV_per_atom": 6.09, "band_gap_eV": 0.0, "states_at_fermi_level_per_eV_per_atom": 1.35, "unenhanced_sommerfeld_coefficient_mJ_per_K2_per_mol_of_atoms": 3.18, "density_g_per_cm3": 12.66, "volume_Å3_per_atom": 24.13, "magnetic_order": "antiferromagnetic", "kind_of_order_is_decided_in_this_method": false, "net_moment_μB_per_formula_unit": 0.0, "formation_energy_with_spin_orbit_eV_per_atom": -1.163, "band_gap_with_spin_orbit_eV": 0.0, "states_at_fermi_level_with_spin_orbit_per_eV_per_atom": 1.34, "dimensions_of_bonding": 3, "is_polar": false, "nearest_neighbours_Å": {"Pt–Pt": 2.71, "Ce–Pt": 2.97, "Ac–Pt": 3.23}, "neighbours": {"Ce": "7 Pt (4 at 2.97, 1 at 2.98 and 2 at 3.04 Å) and 4 Ce at 3.89 Å", "Ac": "12 Pt (8 at 3.23 and 4 at 3.78 Å) and 2 Ac at 4.01 Å", "Pt1": "2 Pt at 2.84 Å, 5 Ce (4 at 2.97 and 1 at 2.98 Å) and 2 Ac at 3.78 Å", "Pt2": "3 Pt (1 at 2.71 and 2 at 2.84 Å), 2 Ce at 3.04 Å and 4 Ac at 3.23 Å"}, "lowest_mixture_of_other_formulas": [{"formula": "Ce3Pt5", "space_group": "P-62m", "share_of_atoms": 0.571, "formation_energy_eV_per_atom": -1.173, "structure_is_by_analogy": true}, {"formula": "AcPt", "space_group": "Fm-3m", "share_of_atoms": 0.286, "formation_energy_eV_per_atom": -1.271, "structure_is_from": "OQMD"}, {"formula": "CePt", "space_group": "Cmcm", "share_of_atoms": 0.143, "formation_energy_eV_per_atom": -1.208, "structure_is_from": "the Materials Project"}], "energy_above_that_mixture_meV_per_atom": 0}, "notes_on_the_results": {"notes": ["The relaxed crystal is itself among the listed phases, one from Alexandria.", "The magnetic order is undecided, since the lowest states are too close to rank with confidence."]}, "run_times": {"relaxation_and_ground_state": ["The learned potential PET-MAD, first guess at the structure, which DFT may not use (7 atoms): 12 s on 4 vCPUs (AMD EPYC).", "Our DFT code, r²SCAN single point, 8 runs: from 20 s (7 atoms, 200 k-points, light settings) to 1.9 min (7 atoms, 200 k-points, spin-polarised, light settings) on 4 vCPUs (AMD EPYC), summing to 8.0 min.", "Our DFT code, r²SCAN single point, 11 runs (spin-polarised): from 35 s (14 atoms, 100 k-points, light settings) to 4.1 min (28 atoms, 100 k-points, light settings) on 16 vCPUs, summing to 15 min.", "Our DFT code, r²SCAN relaxation, 2 runs (spin-polarised): 3.2 min (7 atoms, 240 k-points, 9 steps) and 5.8 min (14 atoms, 288 k-points, 6 steps) on 16 vCPUs.", "Our DFT code, r²SCAN single point with band energies (14 atoms, 288 k-points, bands at 225 k-points, spin-polarised): 8.1 min on 16 vCPUs (Intel Xeon).", "Our DFT code, r²SCAN single point with density of states (14 atoms, 64 k-points, 512-point k-mesh for the density of states, spin-polarised): 2.5 min on 16 vCPUs (Intel Xeon).", "Our DFT code, r²SCAN+SOC single point with density of states (14 atoms, 64 k-points, 512-point k-mesh for the density of states): 3.8 h on 16 vCPUs (Intel Xeon).", "Together these used 71 vCPU-hours."]}}